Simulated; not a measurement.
{"formula": "CoFeF6", "space_group": "P-1", "property": "orbital make-up of the electronic states", "method": {"name": "r²SCAN+U (U = 2.3 eV on Co and 2.5 eV on Fe), with Löwdin's projections of the states", "program": "our DFT code", "known_error": "In our tests on eleven compounds of Cr to Ni, VASP's U, which acts on other orbitals than our DFT code's, gave the d states 1 to 9 points more of the valence edge, in one made the lowest empty state another band's, and moved the d states' centre up by up to 0.4 eV and the anion's p down by up to 0.6 in the five where those were compared, while another choice of orbitals often changes a share by 10 to 60% of itself."}, "notes": ["Our DFT code projects the states on free atoms' orbitals, made orthogonal by Löwdin's method, and our own script averages over energy, so counts and shares are approximate.", "A shell's centre is the mean energy of the middle 80% of its filled states, over all its element's atoms, and its marks are the means around their 10% and 90% points. Its count includes its share of the bonds, so a formally empty shell has one too.", "What a shell has below the lowest energy that is counted, as in the 2s bands of N, O and F, is left out, so its count can be short.", "Energies are from the valence-band top, and states are counted down to −12 eV. A shell may have gaps between its marks, so its centre is a mean and needn't be a level. Weight in a distant band can pull a mark far out, and the centre too.", "The U lowers the filled states of the shell that it acts on and raises the empty ones, so these figures depend on its size.", "The shares of the highest filled and the lowest empty state are means over any states that are degenerate with them. Those within 0.3 eV can differ, since a flatter band nearby can outweigh that state.", "The rest of the states lies in shells that aren't named, such as most elements' outer s, or in no orbital, as between the atoms. Most metals' empty p shells aren't projected on, so their neighbours' counts and shares take in part of that weight.", "The remaining notes are on the crystal's structure and ground state.", "In our tests on five chlorides and bromides, the gap in r²SCAN with a U was up to 1.5 eV too narrow. We have tested no fluoride, whose gap may be several eV too narrow.", "r²SCAN+U can choose the wrong magnetic order, or give one to a crystal that really has none.", "With a U, an order of the d orbitals can distort a crystal far more than it really does."], "caution": "The crystal's structure or ground state is in some doubt; see the notes after the results.", "values": {"filled_shells": {"Co 3d": {"electrons_per_atom": 6.6, "centre_eV": -4.38, "lower_mark_eV": -6.6, "upper_mark_eV": -0.6}, "Fe 3d": {"electrons_per_atom": 5.5, "centre_eV": -5.09, "lower_mark_eV": -6.6, "upper_mark_eV": -1.3}, "F 2p": {"electrons_per_atom": 5.7, "centre_eV": -2.32, "lower_mark_eV": -5.0, "upper_mark_eV": -0.9}}, "shares_within_0.3_eV_of_the_valence_band_top_percent": {"F 2p": 50, "Co 3d": 41, "Fe 3d": 8, "the rest": 1}, "shares_within_0.3_eV_of_the_conduction_band_bottom_percent": {"Co 3d": 86, "F 2p": 13, "the rest": 1}, "shares_of_the_highest_filled_state_percent": {"F 2p": 47, "Co 3d": 42, "Fe 3d": 10, "the rest": 1}, "shares_of_the_lowest_empty_state_percent": {"Co 3d": 86, "F 2p": 13, "the rest": 1}, "other_spins_edge_below_the_valence_band_top_eV": 0.41, "other_spins_edge_above_the_conduction_band_bottom_eV": 1.48, "top_and_bottom_have_opposite_spins": false}, "structure": {"cell": {"a": 5.015, "b": 5.047, "c": 5.318, "alpha": 62.34, "beta": 62.09, "gamma": 60.72}, "sites": [["Co", "1a", 0, 0, 0], ["Fe", "1h", 0.5, 0.5, 0.5], ["F", "2i", 0.1357, 0.3572, 0.7534], ["F", "2i", 0.2448, 0.8586, 0.2522], ["F", "2i", 0.3641, 0.7505, 0.7486]], "relaxed_in": "r²SCAN+U (U = 2.3 eV on Co and 2.5 eV on Fe)", "starting_structure": "a calculated one from the Open Quantum Materials Database"}, "ground_state": {"method": "r²SCAN+U", "program": "our DFT code", "energy_above_hull_meV_per_atom": 2, "magnetic_order": "ferrimagnetic"}, "notes_on_the_results": {"notes": ["The remaining notes are on the crystal's structure and ground state.", "The crystal's relaxation began in space group R-3 with 8 atoms in the primitive cell, and didn't keep that symmetry.", "The electrons with a U may settle in several states, and this is the lowest that a search found in this cell."]}, "run_times": {"this_property": ["Our DFT code, r²SCAN+U single point with density of states (8 atoms, 6×6×6 k-mesh, 13×13×13 k-mesh for the density of states, spin-polarised): 54 s on 16 vCPUs (AMD EPYC)."]}}